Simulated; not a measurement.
{"formula": "Ca3GaGe3", "space_group": "Imm2", "property": "Bader charges", "method": {"name": "r²SCAN, with Bader's analysis of the density", "program": "our DFT code", "known_error": "In our tests on over 100 crystals, our DFT code's and VASP's mean charges of an element differed by 0.01 e in the median, and by about 0.3 e at most, in perchlorates, where our DFT code's match a calculation with all the electrons."}, "notes": ["Sites are numbered by element in the order of the structure's list, and are given only where an element's atoms differ by 0.05 e or more.", "A Bader charge is not an oxidation state: in a salt it's usually smaller, and in an alloy it also counts how the atoms share the space.", "Our own script averages the atoms' charges, and gives any maximum of the density on a bond between two like atoms of a non-metal or metalloid to those atoms.", "Electrons between the atoms, as in an electride, count as an atom's unless the density has a maximum there."], "structure": {"cell": {"a": 4.045, "b": 4.518, "c": 18.257}, "sites": [["Ca", "2a", 0, 0, 0], ["Ca", "2a", 0, 0, 0.3664], ["Ca", "2b", 0, 0.5, 0.6803], ["Ga", "2b", 0, 0.5, 0.2513], ["Ge", "2a", 0, 0, 0.5329], ["Ge", "2a", 0, 0, 0.8289], ["Ge", "2b", 0, 0.5, 0.1165]], "relaxed_in": "r²SCAN", "starting_structure": "a calculated one from the Alexandria database"}, "values": {"mean_charges_e": {"Ca": 1.36, "Ga": -0.5, "Ge": -1.19}, "charges_of_unlike_sites_e": {"Ge1": -1.21, "Ge2": -1.41, "Ge3": -0.96}, "mean_basin_volumes_Å3": {"Ca": 15.2, "Ga": 24.4, "Ge": 32.3}}, "ground_state": {"method": "r²SCAN", "program": "our DFT code", "energy_above_hull_meV_per_atom": 33, "magnetic_order": "none"}, "run_times": {"this_property": ["Our DFT code, r²SCAN single point with Bader charges (7 atoms, 512 k-points): 36 s on 4 vCPUs (AMD EPYC)."]}}